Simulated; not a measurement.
{"formula": "Lu4Al2O9", "space_group": "P2_1/c", "property": "electric field gradients and quadrupole couplings", "method": {"name": "r²SCAN", "program": "dft", "known_error": "In our tests on 74 crystals, 83 quadrupole couplings of various elements lay typically 10% from the measured ones, and within 25% four times in five, though small ones can be far off."}, "notes": ["The gradients are for atoms at rest. Vzz is the tensor's principal value of largest size. A coupling is the size of eQVzz/h, for the isotope's tabulated quadrupole moment Q (Stone, IAEA, INDC(NDS)-0833, 2021). A site's number counts its element's sites in the structure's order.", "Spin–orbit coupling is left out, which can move the gradients at and beside Lu. In our tests it moved some heavy elements' by next to nothing, and Bi's in Bi₂Se₃ by over half.", "The remaining notes are on the crystal's structure and ground state.", "The gap in r²SCAN is typically 20 to 30% too narrow, by our tests."], "caution": "Some of these results are doubtful; see the notes after them.", "structure": {"cell": {"a": 7.185, "b": 10.267, "c": 11.034, "beta": 107.99}, "sites": [["Lu", "4e", 0.0216, 0.1012, 0.3037], ["Lu", "4e", 0.1598, 0.6208, 0.5816], ["Lu", "4e", 0.343, 0.1283, 0.9418], ["Lu", "4e", 0.4783, 0.6151, 0.2163], ["Al", "4e", 0.2147, 0.1728, 0.6272], ["Al", "4e", 0.3447, 0.67, 0.8895], ["O", "4e", 0.0706, 0.2333, 0.4812], ["O", "4e", 0.0781, 0.5079, 0.3924], ["O", "4e", 0.2043, 0.748, 0.2531], ["O", "4e", 0.2109, 0.0068, 0.6499], ["O", "4e", 0.2307, 0.2466, 0.2707], ["O", "4e", 0.3096, 0.5059, 0.849], ["O", "4e", 0.364, 0.7327, 0.0404], ["O", "4e", 0.4338, 0.2382, 0.6159], ["O", "4e", 0.437, 0.5071, 0.6102]], "relaxed_in": "r²SCAN", "starting_structure": "a calculated one from the Materials Project"}, "values": {"sites": {"Lu1": {"Vzz_1e21_V_per_m2": 21.6, "asymmetry": 1.0, "isotope": "175Lu", "quadrupole_coupling_size_MHz": 1825, "highest_NQR_line_MHz": 349}, "Lu2": {"Vzz_1e21_V_per_m2": 24.7, "asymmetry": 0.36, "isotope": "175Lu", "quadrupole_coupling_size_MHz": 2083, "highest_NQR_line_MHz": 441}, "Lu3": {"Vzz_1e21_V_per_m2": -15.9, "asymmetry": 0.03, "isotope": "175Lu", "quadrupole_coupling_size_MHz": 1342, "highest_NQR_line_MHz": 288}, "Lu4": {"Vzz_1e21_V_per_m2": -15.6, "asymmetry": 0.51, "isotope": "175Lu", "quadrupole_coupling_size_MHz": 1315, "highest_NQR_line_MHz": 274}, "Al1": {"Vzz_1e21_V_per_m2": 2.89, "asymmetry": 0.45, "Vzz_axis": "at 82° to its shortest bond (to O)", "isotope": "27Al", "quadrupole_coupling_size_MHz": 10.3, "highest_NQR_line_MHz": 2.97}, "Al2": {"Vzz_1e21_V_per_m2": 2.78, "asymmetry": 0.72, "Vzz_axis": "at 83° to its shortest bond (to O)", "isotope": "27Al", "quadrupole_coupling_size_MHz": 9.84, "highest_NQR_line_MHz": 2.73}, "O1": {"Vzz_1e21_V_per_m2": -2.14, "asymmetry": 0.51, "isotope": "17O", "quadrupole_coupling_size_MHz": 1.33, "highest_NQR_line_MHz": 0.381}, "O2": {"Vzz_1e21_V_per_m2": 1.01, "asymmetry": 0.77, "isotope": "17O", "quadrupole_coupling_size_MHz": 0.626, "highest_NQR_line_MHz": 0.172}, "O3": {"Vzz_1e21_V_per_m2": 1.72, "asymmetry": 0.6, "isotope": "17O", "quadrupole_coupling_size_MHz": 1.07, "highest_NQR_line_MHz": 0.302}, "O4": {"Vzz_1e21_V_per_m2": -1.94, "asymmetry": 0.82, "isotope": "17O", "quadrupole_coupling_size_MHz": 1.2, "highest_NQR_line_MHz": 0.328}, "O5": {"Vzz_1e21_V_per_m2": 1.85, "asymmetry": 0.54, "isotope": "17O", "quadrupole_coupling_size_MHz": 1.15, "highest_NQR_line_MHz": 0.327}, "O6": {"Vzz_1e21_V_per_m2": 1.3, "asymmetry": 0.88, "isotope": "17O", "quadrupole_coupling_size_MHz": 0.803, "highest_NQR_line_MHz": 0.217}, "O7": {"Vzz_1e21_V_per_m2": 2.34, "asymmetry": 0.84, "isotope": "17O", "quadrupole_coupling_size_MHz": 1.45, "highest_NQR_line_MHz": 0.394}, "O8": {"Vzz_1e21_V_per_m2": 1.41, "asymmetry": 0.89, "isotope": "17O", "quadrupole_coupling_size_MHz": 0.87, "highest_NQR_line_MHz": 0.234}, "O9": {"Vzz_1e21_V_per_m2": 1.41, "asymmetry": 0.78, "isotope": "17O", "quadrupole_coupling_size_MHz": 0.874, "highest_NQR_line_MHz": 0.24}}}, "ground_state": {"method": "r²SCAN", "program": "dft", "energy_above_hull_meV_per_atom": 41, "magnetic_order": "none"}, "notes_on_the_results": {"notes": ["By Löwdin's projections, Al1's p orbital along the axis of Vzz holds 0.39 electrons, and the two across it 0.44 each on average; Al2's p orbital along the axis of Vzz holds 0.38 electrons, and the two across it 0.43 each on average. These counts move charge from anions to cations, so they compare only between sites with like neighbours, and to about 0.03 electron. In our tests an imbalance of under 0.2 electron followed the gradient poorly.", "Where the asymmetry is near 1, Vzz's sign and axis say little."]}, "run_times": {"this_property": ["r²SCAN single point with electric field gradients (60 atoms, 48 k-points): 63 s on 16 vCPUs (AMD EPYC).", "r²SCAN single point (60 atoms, 48 k-points): 70 s on 16 vCPUs (AMD EPYC).", "Together these used 35 vCPU-minutes."]}}